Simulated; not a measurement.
{"formula": "MgAg2Au3", "space_group": "Cmmm", "property": "Mössbauer parameters", "of": {"nucleus": "197Au"}, "method": {"name": "r²SCAN", "program": "dft", "known_error": "Those of linear gold(I) were 11 to 38% too small, and those of square-planar gold(III) up to 1.9 mm/s off, most of all where the measured one is near zero."}, "notes": ["Spin–orbit coupling is left out, which can move the gradients at and beside Au. In our tests it moved some heavy elements' by next to nothing, and Bi's in Bi₂Se₃ by over half."], "caution": "Some of these results are doubtful; see the notes after them.", "values": {"sites": {"Au1": {"isomer_shift_mm_per_s": null, "quadrupole_splitting_mm_per_s": -0.54, "Vzz_1e21_V_per_m2": -4.98, "asymmetry": 0.32, "Vzz_axis": "along a"}, "Au2": {"isomer_shift_mm_per_s": null, "quadrupole_splitting_mm_per_s": 0.95, "Vzz_1e21_V_per_m2": 8.45, "asymmetry": 0.61, "Vzz_axis": "at 50° to its shortest bond (to Mg)"}}}, "structure": {"cell": {"a": 4.165, "b": 12.551, "c": 7.963}, "sites": [["Mg", "4i", 0, 0.3407, 0], ["Ag", "2a", 0, 0, 0], ["Ag", "2d", 0, 0, 0.5], ["Ag", "4j", 0, 0.3316, 0.5], ["Au", "4l", 0, 0.5, 0.2513], ["Au", "8n", 0, 0.1692, 0.2388]], "relaxed_in": "r²SCAN", "starting_structure": "a calculated one from the Alexandria database"}, "ground_state": {"method": "r²SCAN", "program": "dft", "energy_above_hull_meV_per_atom": 18, "magnetic_order": "none"}, "notes_on_the_results": {"notes": ["The parameters are for atoms at rest. Velocities are for the γ ray of 77.3 keV. The splitting has the sign of eQVzz, for the ground level's tabulated quadrupole moment Q of +547 mb (Stone, IAEA, INDC(NDS)-0833, 2021). A site's number counts its element's sites in the structure's order.", "At Au1 the isomer shift comes out as +1.57 mm/s.", "At Au2 the isomer shift comes out as +1.95 mm/s.", "At Au2, a coarser mesh of k-points changes the quadrupole splitting by 0.07 mm/s.", "By Löwdin's projections in the DFT code, Au1's d orbitals hold 9.80 electrons, and dxy + dx²−y² − (dxz + dyz)/2 − dz² is +0.01, with z along the axis of Vzz; Au2's d orbitals hold 9.80 electrons, and dxy + dx²−y² − (dxz + dyz)/2 − dz² is −0.01, with z along the axis of Vzz. These counts move charge from anions to cations, so they compare only between sites with like neighbours, and to about 0.03 electron. A positive imbalance makes Vzz more positive, but uneven p orbitals, which aren't counted, often outweigh it.", "The isomer shift is against a source in Pt, from the density at the nucleus by a straight line that is fitted to the measured shifts of 12 sites. It misses those by nearly a fifth of their range, so the shift isn't given as a value."]}, "run_times": {"this_property": ["r²SCAN single point with electric field gradients (12 atoms, 900 k-points): 79 s on 4 vCPUs (Intel Xeon).", "r²SCAN single point with electric field gradients on a coarser k-mesh as a check (12 atoms, 432 k-points): 73 s on 4 vCPUs (Intel Xeon).", "r²SCAN single point (12 atoms, 432 k-points): 21 s on 16 vCPUs (Intel Xeon).", "Together these used 16 vCPU-minutes."]}}